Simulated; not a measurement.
{"formula": "LaOCl", "space_group": "P4/nmm", "property": "vacancy", "of": {"defect": "La vacancy", "charge": 0}, "method": {"name": "r²SCAN supercell, relaxed in a fixed cell", "program": "dft", "known_error": "In 25 pure metals the vacancy's energy was 0.3 eV from the measured one on average and up to 1.1 eV off, and five vacancies other than O's in compounds with a gap were 0.2 to 1.1 eV too low; no alloy or metallic compound was checked, and of magnetic compounds only two oxides, whose O vacancies were 0.3 and 0.9 eV too high."}, "notes": ["It is in a supercell of 60 atoms that repeats every 11.5 Å.", "In the compound the chemical potential of La is at most its element's, and wherever it is lower, the vacancy costs less by as much.", "Only the neutral defect was calculated, though in a crystal with a gap a charged one may cost less.", "The remaining notes are on the crystal's structure and ground state.", "The gap in r²SCAN is typically 20 to 30% too narrow, by our tests."], "caution": "Some of these results are doubtful; see the notes after them.", "values": {"formation_energy_with_its_atom_put_in_its_element_eV": 13.28, "the_same_with_no_atom_moved_eV": 15.16, "element_as": "double hcp La (space group P6_3/mmc)", "change_of_net_moment_muB": 1.0}, "structure": {"origin_choice": 2, "cell": {"a": 4.119, "c": 6.947}, "sites": [["La", "2c", 0.25, 0.25, 0.1744], ["O", "2a", 0.75, 0.25, 0], ["Cl", "2c", 0.25, 0.25, 0.6317]], "relaxed_in": "r²SCAN", "starting_structure": "a measured one from the Crystallography Open Database"}, "ground_state": {"method": "r²SCAN", "program": "dft", "energy_above_hull_meV_per_atom": 0, "magnetic_order": "none"}, "notes_on_the_results": {"notes": ["Relaxing moves the nearest atoms: 4 O by between 0.86 Å inwards and 0.27 Å outwards. That counts only the distance from the site, and the whole move is up to 1.43 Å. The distances that shorten by 0.4 Å or more, to under 3.6 Å, are 1 O–O from 2.91 to 1.33 Å, 1 O–O from 4.12 to 3.28 Å and 1 O–O from 4.12 to 3.50 Å.", "The crystal's gap in r²SCAN is 4.56 eV, and the vacancy leaves 1.0 electrons in it, about 0.3 eV above the valence band, and 1.0 empty states in it, about 1.7 eV above the valence band. Further filled levels lie up to about 0.1 eV above the valence band.", "Many real oxides, nitrides and halides trap a hole on one or two anions beside a cation's vacancy, and a functional without exact exchange tends to spread it. So such a vacancy's empty levels may lie much deeper in the gap, and nothing here shows that it is a shallow acceptor.", "One Cl lies 6.6 Å away, about as far as the supercell reaches, yet its bond to one La, which is 4.1 Å from the defect, goes from 3.21 to 3.07 Å. So the distortion may be that of the defect and its copies together, and a lone one's may differ. A learned potential (PET-OMat) gave DFT its first guess. It also pushed the atoms around this vacancy to look for other minima, and the lowest that it reached in that way led DFT to the form that counts. Such a search can miss a still lower one. Two further starting structures for DFT had a new bond between two of the vacancy's anions, or one anion moved into the empty site. Those gave no clearly lower form. Also relaxed: the same site from its first guess, 1.32 eV higher (its largest move is O's 0.19 Å)."]}, "run_times": {"this_property": ["The learned potential PET-OMat, relaxations of a supercell with a vacancy (59 atoms, 1 defect position): 35 s on 16 vCPUs (AMD EPYC).", "r²SCAN relaxation in a fixed cell, 9 runs (4 k-points): from 16 s (59 atoms, 5 steps) to 97 s (59 atoms, 12 steps) on 16 vCPUs, summing to 6.7 min.", "r²SCAN single point, 9 runs (59 atoms, spin-polarised): from 16 s (4 k-points) to 2.6 min (16 k-points) on 16 vCPUs, summing to 6.8 min.", "r²SCAN single point, 4 runs: from 6 s (6 atoms, 40 k-points) to 2.0 min (59 atoms, 4 k-points, spin-polarised) on 4 vCPUs (Intel Xeon), summing to 4.0 min.", "Together these used 4.0 vCPU-hours.", "Its runs, timed or not, include those on the perfect crystal, but not any shared ones behind its element's energy."]}}